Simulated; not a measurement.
{"formula": "BiTaO4", "space_group": "Pnna", "property": "relaxed structure and ground state", "method": {"name": "BLYP", "program": "dft", "in_general": "The crystal is relaxed with density functional theory in a plane-wave PAW code, using BLYP, a GGA functional, with spin. DFT starts from a learned potential's guess (PET-MAD or PET-OMat) where that lies near the starting structure, and from the starting structure too where the guess goes far. A few collinear magnetic orders are tried wherever a moment survives, and the relaxation keeps the starting symmetry unless such an order lowers it. All this is at 0 K, for perfectly ordered crystals, without zero-point energy, spin–orbit coupling, a Hubbard U or long-range dispersion forces.", "caveats": ["Spin–orbit coupling, which is left out, may narrow this gap. In our tests on 266 insulators with bismuth, pooled over methods from PBE and r²SCAN to hybrids and G₀W₀, it took 0.45 eV off the gap in the median, and up to 1.7."]}, "structure": {"cell": {"a": 5.818, "b": 12.059, "c": 5.107}, "sites": [["Bi", "4c", 0.25, 0, 0.2111], ["Ta", "4d", 0.6341, 0.25, 0.25], ["O", "8e", 0.0832, 0.0978, 0.9062], ["O", "8e", 0.1515, 0.699, 0.0049]], "relaxed_in": "BLYP", "starting_structure": "a measured one from the Crystallography Open Database", "before_relaxation": {"space_group": "Pnna", "cell": {"a": 5.638, "b": 11.773, "c": 4.961}, "sites": [["Bi", "4c", 0.25, 0, 0.2208], ["Ta", "4d", 0.6371, 0.25, 0.25], ["O", "8e", 0.081, 0.093, 0.906], ["O", "8e", 0.136, 0.697, 0.037]]}}, "values": {"volume_Å3_per_atom": 14.93, "density_g_per_cm3": 8.41, "formation_energy_eV_per_atom": -2.325, "band_gap_eV": 2.98, "least_direct_gap_eV": 3.0, "magnetic_order": "none"}, "measured": ["Measured at an unlisted temperature: a = 5.638 Å, b = 11.773 Å and c = 4.961 Å (Lee et al., Journal of Solid State Chemistry 174, 310, 2003; COD 1532721). The relaxed volume is 8.8% larger. In the measured cell, the relaxed fractional coordinates put every atom within 0.19 Å of its measured place."], "notes_on_the_results": {"notes": ["Relaxed BiTaO₄: space group Pnna, 24 atoms in the primitive cell, 14.93 Å³ per atom, 8.41 g/cm³", "Neighbours: Bi has 6 O (2 at 2.18, 2 at 2.35 and 2 at 2.86 Å). Ta has 6 O (2 at 1.91, 2 at 2.02 and 2 at 2.17 Å) [TaO₆ octahedron, uneven bonds, angles 80 to 98°]. O1 has 1 Ta at 2.02 Å and 2 Bi at 2.18 and 2.35 Å. O2 has 2 Ta at 1.91 and 2.17 Å (144° apart) and 1 Bi at 2.86 Å. The shortest Bi–Bi distance is 3.62 Å, Bi–Ta 3.76 Å and Ta–Ta 3.87 Å.", "DFT ends in this structure both from the starting structure and from a learned potential's guess.", "Formation energy: −2.325 eV per atom, from rhombohedral Bi (space group R-3m), bcc Ta (space group Im-3m) and O₂ molecules.", "Magnetism: no moments survive from a start with parallel spins.", "Band gap (BLYP): 2.98 eV, indirect, from Γ to a point near k = (0.17, 0, 0). At their nearest, the two edges' k-points lie 0.18 Å⁻¹ apart. The least direct gap is 3.00 eV, at Γ. Spin–orbit coupling, which is left out, may narrow this gap. In our tests on 266 insulators with bismuth, pooled over methods from PBE and r²SCAN to hybrids and G₀W₀, it took 0.45 eV off the gap in the median, and up to 1.7. Here k is in the reciprocal axes of the conventional cell."]}, "run_times": {"this_calculation": ["BLYP single point, 3 runs (24 atoms): from 33 s (120 k-points) to 50 s (24 k-points, spin-polarised) on 4 vCPUs (Intel Xeon), summing to 2.1 min.", "BLYP relaxation, 2 runs (24 atoms): 2.0 min (16 k-points, 9 steps) and 2.8 min (24 k-points, 10 steps) on 4 vCPUs (Intel Xeon).", "BLYP single point with band energies (24 atoms, 24 k-points, bands at 57 k-points): 8 s on 16 vCPUs (AMD EPYC).", "BLYP single point with band energies (24 atoms, 24 k-points, bands at 12 k-points): 25 s on 4 vCPUs (Intel Xeon).", "Together these used 31 vCPU-minutes."]}}